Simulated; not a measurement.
{"formula": "ZrRhAu", "space_group": "P6_3/mmc", "property": "Bader charges", "method": {"name": "r²SCAN, with Bader's analysis of the density", "program": "our DFT code", "known_error": "In our tests on over 100 crystals, our DFT code's and VASP's mean charges of an element differed by 0.01 e in the median, and by about 0.3 e at most, in perchlorates, where our DFT code's match a calculation with all the electrons."}, "notes": ["A Bader charge is not an oxidation state: in a salt it's usually smaller, and in an alloy it also counts how the atoms share the space.", "Our own script averages the atoms' charges, and gives any maximum of the density on a bond between two like atoms of a non-metal or metalloid to those atoms.", "Electrons between the atoms, as in an electride, count as an atom's unless the density has a maximum there.", "The values leave out spin–orbit coupling."], "structure": {"cell": {"a": 4.698, "c": 5.455}, "sites": [["Zr", "2c", "1/3", "2/3", 0.25], ["Rh", "2d", "1/3", "2/3", 0.75], ["Au", "2a", 0, 0, 0]], "relaxed_in": "r²SCAN", "starting_structure": "a calculated one from the Alexandria database"}, "values": {"mean_charges_e": {"Zr": 1.75, "Rh": -1.0, "Au": -0.75}, "mean_basin_volumes_Å3": {"Zr": 12.8, "Rh": 19.3, "Au": 20.0}}, "ground_state": {"method": "r²SCAN", "program": "our DFT code", "energy_above_hull_meV_per_atom": 88, "magnetic_order": "none"}, "run_times": {"this_property": ["Our DFT code, r²SCAN single point with Bader charges (6 atoms, 1,089 k-points): 17 s on 4 vCPUs (Intel Xeon)."]}}